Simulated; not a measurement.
{"formula": "Cd2SeS", "space_group": "I-42d", "property": "lattice thermal conductivity", "of": {"temperature_K": 600}, "method": {"name": "the phonons' Boltzmann equation with three-phonon, four-phonon and isotope scattering, and wave-like tunnelling between branches, on forces from r²SCAN+rVV10", "program": "The DFT code, phono3py 4.13 and FourPhonon 1.3, with our own scripts for the force constants", "known_error": "In our tests near 300 K, some in PBEsol, crystals that were too anharmonic for this method or had imaginary modes came out at 0.3 to 4 times the measured value."}, "notes": ["Se and S are ordered here on sites with like surroundings, over which a real sample may mix them at random. The conductivity is the ordered model's. Scattering by disorder is left out, so the disordered alloy's may be several times lower, above all where it mixes unlike masses.", "Wavevectors q are in the reciprocal axes of the conventional cell.", "The remaining notes are on the crystal's structure and ground state.", "The gap in r²SCAN+rVV10 is typically 20 to 30% too narrow, by our tests."], "caution": "Some of these results are doubtful; see the notes after them.", "values": {"conductivity_W_per_m_K": null}, "structure": {"cell": {"a": 5.976, "c": 11.94}, "sites": [["Cd", "8d", 0.2646, 0.25, 0.125], ["Se", "4a", 0, 0, 0], ["S", "4b", 0, 0, 0.5]], "relaxed_in": "r²SCAN+rVV10", "starting_structure": "a calculated one from the Alexandria database"}, "ground_state": {"method": "r²SCAN+rVV10", "program": "dft", "energy_above_hull_meV_per_atom": 4, "magnetic_order": "none"}, "notes_on_the_results": {"notes": ["The conductivity isn't settled, since in displacements as large as thermal motion's at 600 K the cubic forces are 33.6% of the harmonic ones, and we trust force constants of the lattice at rest only up to 30%. Its phonons' widths are on average 5.4% of their frequencies. The fitted force constants give no imaginary phonon.", "The solution itself came to 2.34 W/(m K), as a mean over directions. That and the figures below may be far off, and count as no values. In our tests, crystals that were too anharmonic mostly came out at 0.4 to 0.9 times their measured conductivities, but CuI at 4 times. The force constants were fitted to the forces in 140 randomly displaced supercells, with Born charges found by perturbation theory with r²SCAN.", "By direction, the solution came to 2.33 W/(m K) in the plane of a and b, and 2.36 along c.", "The heat capacity is 1.53 MJ/(m³ K). In displacements as large as classical thermal motion's, the cubic forces are 34% of the harmonic ones. The strongest bonds set that figure, which says little of a loosely held atom. Over all the modes, most of which carry little heat, the phonons' widths are on average 5.4% of their frequencies, and would be 2.8% without four-phonon scattering. Four-phonon collisions make 49% of the scattering of those that carry the heat.", "Half of the heat is carried by phonons below 27 cm⁻¹, and nine tenths below 65, in a spectrum that reaches 290 and whose widest gap runs from 198 to 257. Half is carried by free paths of over 66 nm, in modes that hold 0.61% of the heat capacity. Half is carried by phonons that are faster than 1.9 km/s, and half by those that live longer than 32 ps. These medians follow whichever modes still carry the heat, so more scattering can raise them.", "By frequency, in steps of 10 cm⁻¹ from zero, the shares of the heat are 5, 28, 30, 16, 5, 4, 2, 2, 1 and 1%, with 5% above 100. By branch, counted from the lowest at each wavevector, the first 6 carry 29, 32, 20, 1, 2 and 3%, and the other 18 together 13%.", "These are the 8 modes with the largest shares of the heat on this mesh of 1,210 wavevectors, each with its number of equivalent wavevectors, its frequency, speed and lifetime, and their joint share: branch 3 at q = (1/11, 0, 0), ×4, 18 cm⁻¹, 3.6 km/s, 86 ps, 5.8%; branch 3 at q = (1/11, 1/11, 0), ×4, 28 cm⁻¹, 3.8 km/s, 61 ps, 4.0%; branch 1 at q = (1/11, 0, 0), ×4, 9 cm⁻¹, 1.9 km/s, 180 ps, 3.4%; branch 3 at q = (0, 0, 1/5), ×2, 20 cm⁻¹, 3.6 km/s, 88 ps, 3.4%; branch 2 at q = (1/11, 0, 1/5), ×8, 18 cm⁻¹, 2.2 km/s, 68 ps, 3.0%; branch 2 at q = (1/11, 0, 0), ×4, 10 cm⁻¹, 1.9 km/s, 160 ps, 3.0%; branch 3 at q = (1/11, 0, 1/5), ×8, 29 cm⁻¹, 3.8 km/s, 21 ps, 2.9%; branch 2 at q = (2/11, 1/11, 2/5), ×16, 28 cm⁻¹, 2.1 km/s, 34 ps, 2.0%. The modes nearest Γ also stand for the longer waves that the mesh misses, so their shares, and those of the lowest frequencies, depend on the mesh. The four-phonon rates are sampled at random, so the lifetime and share of a mode that is scattered mostly that way can be far off.", "It would be 177% higher without four-phonon scattering, the same with one isotope of each element, and the same by relaxation times, which treat every collision as resisting the flow. The rise without four-phonon scattering is more than those collisions' share suggests, partly since it rests on modes with little other scattering, which are sampled coarsely. Tunnelling between modes gives 7% of it, or 0.16 W/(m K), which is left out of the shares of the heat above. Our own correction for the longest sound waves, which phono3py's mesh samples poorly, gives 13% of the conductivity. In grains of 100 nm, whose walls scatter every phonon, it is 1.45 W/(m K), or 62% as much. Of the heat in those grains, tunnelling aside, half is carried below 32 cm⁻¹ and nine tenths below 91, and the lowest three branches carry 69%. Tunnelling isn't calculated again for the mean values without four-phonon scattering, with one isotope of each element and in grains, but is held at 0.16 W/(m K).", "By the fitted force constants, the lowest optical mode at Γ is 43 cm⁻¹, moving the atoms mostly perpendicular to c, with 77% of its kinetic energy on Cd and 20% on Se; and the lowest mode of the waves that double the cell, at q = (1/2, 1/2, 0), is 34 cm⁻¹, with 70% of its kinetic energy on Cd and 25% on Se. Under 40 cm⁻¹ the fit can be off by tens of cm⁻¹, and can hide a weak instability.", "At 600 K its phonons are strongly damped. Heat then also shifts their frequencies, which is left out, and can change the value by a third or more.", "A separate calculation of its harmonic spectrum, by frozen waves, found no imaginary mode at its own wavevectors."]}, "run_times": {"this_property": ["Drawing of randomly displaced supercells: 1 s on 4 vCPUs (Intel Xeon).", "r²SCAN+rVV10 single point, 116 runs: from 9 s (40 atoms, 6 k-points) to 44 s (40 atoms, 9 k-points) on 16 vCPUs, summing to 36 min.", "r²SCAN+rVV10 single point, 28 runs (24 atoms): from 25 s (9 k-points) to 40 s (12 k-points) on 4 vCPUs (AMD EPYC), summing to 16 min.", "r²SCAN DFPT permittivity and Born charges with their ground state (8 atoms, 147 k-points, 8×8×8 k-mesh for the density and further k-points of its own for the field's response): 1.9 min on 16 vCPUs (AMD EPYC).", "phono3py and FourPhonon, phonon Boltzmann transport with three-phonon scattering and randomly sampled four-phonon processes, after a fit of force constants to given forces (8 atoms, 1,210 three-phonon q-points): 2.7 min on 16 vCPUs (Intel Xeon).", "Together these used 12 vCPU-hours."]}}